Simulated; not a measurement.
{"material": "amorphous SiO₂/largely crystalline HfO₂ with an oxide layer of 50% Pm and 50% Zr, at 3.6×10¹⁴ cations/cm²", "family": "thinner and thicker dipole layers between amorphous silica and largely crystalline hafnia", "design": {"dopant": "Pm", "codopant": "Zr", "share": 50, "cations": 4}, "added_cations_1e14_per_cm2": {"Pm": 1.81, "Zr": 1.81}, "method": "Learned potentials made this structure. NEP89 quenched the two films, and PET-MAD relaxed them, and then, with every mass set to 25 u, melted the middle of the stack at 5000 K, held it at 3200 K for 4.5 ps, cooled it to 1400 K in 9 ps and then to 100 K, and relaxed it. r²SCAN in our DFT code at 500 eV (PAW, Γ point, dipole correction) then relaxed it for up to 12 steps, towards 0.12 eV/Å. Atoms tagged 0 stayed where the potentials put them, and those tagged 2 moved as one body. The undoped stacks' and crystalline oxides' values were calculated beforehand in our DFT code, with the same PAW files. A threshold shift is the vacuum step of a blank, which is the same stack with a layer of HfO₂, less this stack's. The learned potential is poor for open 4f shells, so it melted La in place of Pm, and only the DFT relaxation tells the two apart. There Pm is trivalent, with its 4f electrons held in the core, so their levels are left out of the gap. The blank's layer has as many cations as this one. What HSE06 adds to the blank is taken from a blank with eight. No cell was tested for whether bonds still join the silica to the hafnia.", "check_against_measurements": "At this dose the method failed its check. With La, Al and Y, mean shifts from the blank were 0.165 V off, where predicting no shift gives 0.166, though the three came out in the measured order. From the stack with no layer, which wasn't the check's zero, they were 0.05 V off. The measured values were interpolated or scaled from other doses, and the other elements and quantities are unchecked at this one. No measured shift was compared for Pm. No measured shift was compared for Zr.", "limits": "There is no silicon channel, gate metal or fixed charge, and the layer was put at the interface by hand. The potentials have no explicit long-range electrostatics. PET-MAD's energies favour large dipoles more than r²SCAN's do, so it probably exaggerates differences between layers. The slab's free faces can set its gap. The melt's height is fixed by an assumed volume for each oxide, which the added thickness mostly repeats.", "note": "This is one small glass. Its step scatters from glass to glass by 0.6 to 1.2 V, depending on the layer, so only the mean of many is a prediction. A state's shares are as our DFT code divides it among the atoms, and another division would give other shares.", "caution": "Some of these results are doubtful; see the notes after them.", "zero_of_the_shifts": "The blank only adds HfO₂ to HfO₂, which should shift nothing, yet its vacuum step lies 0.21 ± 0.05 V from that of the stack with no layer, for an unknown cause. So the zero of these shifts is unsure by about that much, and those from the blank were mostly more negative than the measured ones.", "threshold_shift_of_all_cells_V": {"mean": -0.258, "standard_error": 0.069, "cells": 127, "mean_from_the_stack_with_no_layer": -0.045}, "r2SCAN": {"vacuum_step_hafnia_less_silica_eV": 0.345, "slab_gap_eV": 3.77, "highest_filled_state_shares": {"O": 0.95, "Si": 0.0, "Hf": 0.05, "Zr": 0.0, "Pm": 0.0}, "lowest_empty_state_shares": {"O": 0.63, "Si": 0.26, "Hf": 0.02, "Zr": 0.0, "Pm": 0.09}, "threshold_shift_V": -1.004, "largest_force_left_eV_per_angstrom": 0.093, "dopants": {"Pm": {"effective_coordination_number": 5.18, "oxygen_bond_angstrom": 2.345, "share_of_its_oxygens_on_Si": 0.64, "share_of_its_oxygens_on_Hf": 0.55}, "Zr": {"effective_coordination_number": 5.23, "oxygen_bond_angstrom": 2.061, "share_of_its_oxygens_on_Si": 0.45, "share_of_its_oxygens_on_Hf": 0.64}}, "Si_O_Si_bridges": 40, "oxygens_on_one_Si": 15, "O_O_bonds": 0}, "structure_from_the_learned_potentials": {"cell_angstrom": [10.5, 10.5, 28.0], "elements": "O O Si O O Si O O O O Si Si O Si O O Si Si Si O Si O O O Si Si O O O O Si Si O O O O Si O O O O O Si O Si Si O Si O O O O Si O O O O O O O O Si O Si Si Si O O Si O O O O O Hf O O O O O O Hf Hf Hf Hf O Hf Hf O O O O O O O Hf O Hf O O O O O O Hf O Hf Hf O O Hf O Hf O O O O O Hf Hf Hf O O Hf O O O Hf O O O Hf Hf O O Hf O O O O Hf Hf O O Zr O Zr O O O Pm Pm O O O", "tags": "10011100110111100111001010010100011010000001010000110001011001111111010121122121211112211111222221211221122211222122111111112222111221221211222211111111111", "positions_angstrom": [[10.488, 5.477, 11.436], [4.109, 6.675, 7.46], [1.584, 4.051, 7.984], [0.347, 7.616, 13.066], [6.761, 6.155, 11.394], [0.266, 4.162, 10.566], [2.352, 7.379, 5.707], [8.678, 5.124, 7.601], [2.868, 1.966, 9.994], [9.168, 3.827, 9.837], [1.629, 8.667, 6.428], [6.663, 6.552, 13.01], [2.979, 5.245, 13.956], [1.101, 9.133, 9.427], [6.673, 3.604, 10.566], [1.655, 8.47, 8.054], [7.398, 9.168, 8.516], [4.186, 1.431, 15.098], [9.135, 0.019, 10.451], [2.176, 0.849, 12.298], [3.836, 0.393, 6.285], [2.869, 3.189, 7.516], [4.101, 0.686, 16.556], [0.127, 3.354, 7.819], [3.202, 5.073, 12.334], [7.943, 5.652, 6.236], [7.91, 9.407, 5.416], [10.366, 10.198, 9.358], [6.96, 10.434, 7.596], [2.648, 3.556, 12.134], [5.672, 6.67, 7.88], [6.789, 10.482, 5.976], [5.194, 10.15, 5.735], [2.479, 9.912, 9.865], [8.404, 3.942, 15.053], [5.534, 3.272, 6.642], [0.823, 6.889, 11.746], [0.074, 8.82, 5.94], [6.182, 8.06, 8.576], [6.534, 6.389, 6.549], [7.602, 4.289, 5.364], [2.514, 9.981, 6.033], [3.943, 3.288, 6.286], [4.777, 0.156, 10.469], [9.007, 8.393, 6.142], [9.119, 2.916, 14.012], [3.984, 0.674, 7.891], [2.973, 6.073, 6.454], [8.116, 2.613, 7.267], [3.692, 1.853, 5.531], [9.739, 10.398, 11.889], [1.472, 4.491, 9.548], [9.042, 3.619, 8.115], [3.614, 4.779, 5.632], [7.008, 1.477, 5.331], [6.002, 5.368, 13.926], [8.846, 6.849, 5.59], [0.54, 2.679, 11.131], [8.501, 3.163, 12.463], [8.65, 8.45, 7.741], [5.913, 5.393, 8.848], [3.615, 0.603, 9.475], [8.38, 1.496, 10.284], [8.082, 2.919, 10.946], [2.11, 2.195, 11.432], [5.924, 5.08, 10.513], [0.805, 7.954, 10.493], [4.509, 5.046, 11.321], [7.038, 2.917, 6.101], [7.904, 9.542, 9.988], [1.665, 5.462, 7.205], [5.062, 4.426, 16.863], [0.595, 5.995, 22.662], [5.694, 7.904, 13.161], [0.476, 1.864, 17.869], [8.235, 7.736, 20.654], [5.515, 0.741, 20.849], [10.318, 0.474, 16.56], [8.28, 2.484, 22.608], [9.686, 9.145, 19.018], [0.59, 2.495, 22.668], [4.996, 8.782, 14.841], [8.305, 7.63, 18.382], [8.258, 10.429, 15.865], [2.278, 7.106, 15.625], [0.588, 9.498, 22.669], [6.988, 4.236, 22.235], [4.402, 7.748, 18.232], [4.188, 5.955, 19.034], [9.048, 8.64, 16.756], [2.342, 2.61, 18.243], [9.022, 9.302, 14.358], [8.235, 4.233, 20.65], [8.28, 9.481, 22.614], [5.514, 4.241, 20.845], [1.737, 7.746, 22.24], [0.265, 0.743, 20.852], [7.295, 2.186, 18.824], [2.985, 7.752, 20.653], [4.894, 2.438, 18.942], [3.054, 8.328, 14.154], [8.235, 0.732, 20.656], [5.514, 7.744, 20.847], [9.421, 2.448, 18.966], [3.635, 4.25, 18.156], [0.263, 7.745, 20.853], [4.399, 2.491, 21.134], [6.986, 7.736, 22.238], [2.831, 2.356, 15.017], [0.252, 3.46, 16.674], [1.735, 0.746, 22.243], [8.284, 5.98, 22.609], [9.651, 2.49, 21.137], [7.497, 3.685, 17.526], [5.838, 2.489, 22.662], [3.031, 9.497, 22.613], [1.646, 0.168, 18.278], [6.385, 7.716, 18.222], [9.169, 4.706, 17.169], [0.556, 9.17, 17.505], [1.656, 4.025, 15.112], [5.511, 2.378, 14.936], [2.517, 5.079, 16.705], [3.555, 0.866, 18.442], [2.986, 4.244, 20.649], [3.036, 5.996, 22.604], [3.033, 2.499, 22.611], [9.653, 5.99, 21.136], [2.394, 6.376, 11.728], [0.801, 8.541, 15.548], [2.208, 7.902, 17.556], [9.649, 9.492, 21.14], [6.984, 0.736, 22.24], [4.369, 7.484, 16.233], [5.842, 5.989, 22.659], [4.403, 5.992, 21.131], [8.353, 6.302, 16.412], [0.265, 4.24, 20.851], [9.385, 5.929, 18.808], [4.337, 9.597, 18.999], [1.74, 4.243, 22.238], [4.398, 9.493, 21.138], [5.838, 9.489, 22.666], [2.986, 0.75, 20.656], [9.489, 7.39, 14.857], [0.218, 3.13, 13.955], [6.315, 4.101, 15.446], [8.781, 1.408, 14.486], [4.36, 0.151, 14.048], [6.511, 9.608, 15.679], [3.684, 9.407, 12.016], [0.386, 10.431, 13.783], [0.528, 5.9, 15.304], [8.145, 6.795, 13.528], [7.469, 0.844, 17.574]]}, "structure_after_r2SCAN": {"cell_angstrom": [10.5, 10.5, 28.0], "elements": "O O Si O O Si O O O O Si Si O Si O O Si Si Si O Si O O O Si Si O O O O Si Si O O O O Si O O O O O Si O Si Si O Si O O O O Si O O O O O O O O Si O Si Si Si O O Si O O O O O Hf O O O O O O Hf Hf Hf Hf O Hf Hf O O O O O O O Hf O Hf O O O O O O Hf O Hf Hf O O Hf O Hf O O O O O Hf Hf Hf O O Hf O O O Hf O O O Hf Hf O O Hf O O O O Hf Hf O O Zr O Zr O O O Pm Pm O O O", "tags": "10011100110111100111001010010100011010000001010000110001011001111111010121122121211112211111222221211221122211222122111111112222111221221211222211111111111", "positions_angstrom": [[10.562, 5.465, 11.43], [4.109, 6.675, 7.46], [1.584, 4.051, 7.984], [0.614, 7.668, 12.947], [6.999, 6.059, 11.273], [0.312, 4.149, 10.558], [2.352, 7.379, 5.707], [8.678, 5.124, 7.601], [2.936, 1.963, 9.992], [9.214, 3.828, 9.827], [1.629, 8.667, 6.428], [6.99, 6.439, 12.894], [3.249, 5.317, 13.828], [1.131, 9.141, 9.416], [6.753, 3.53, 10.515], [1.655, 8.47, 8.054], [7.398, 9.168, 8.516], [4.562, 1.388, 14.865], [9.208, -0.01, 10.393], [2.268, 0.841, 12.286], [3.836, 0.393, 6.285], [2.869, 3.189, 7.516], [4.449, 0.577, 16.278], [0.127, 3.354, 7.819], [3.346, 5.084, 12.219], [7.943, 5.652, 6.236], [7.91, 9.407, 5.416], [10.4, 10.19, 9.258], [6.96, 10.434, 7.596], [2.736, 3.571, 12.096], [5.672, 6.67, 7.88], [6.789, 10.482, 5.976], [5.194, 10.15, 5.735], [2.508, 9.908, 9.89], [8.771, 3.787, 14.966], [5.534, 3.272, 6.642], [0.949, 6.864, 11.634], [0.074, 8.82, 5.94], [6.182, 8.06, 8.576], [6.534, 6.389, 6.549], [7.602, 4.289, 5.364], [2.514, 9.981, 6.033], [3.943, 3.288, 6.286], [4.867, 0.139, 10.386], [9.007, 8.393, 6.142], [9.433, 2.782, 13.881], [3.984, 0.674, 7.891], [2.973, 6.073, 6.454], [8.116, 2.613, 7.267], [3.692, 1.853, 5.531], [9.895, 10.361, 11.782], [1.507, 4.494, 9.535], [9.042, 3.619, 8.115], [3.614, 4.779, 5.632], [7.008, 1.477, 5.331], [6.325, 5.238, 13.773], [8.846, 6.849, 5.59], [0.616, 2.656, 11.07], [8.664, 3.079, 12.404], [8.65, 8.45, 7.741], [5.913, 5.393, 8.848], [3.656, 0.592, 9.471], [8.47, 1.469, 10.204], [8.166, 2.866, 10.911], [2.173, 2.198, 11.426], [6.058, 5.031, 10.468], [0.805, 7.9, 10.383], [4.659, 5.024, 11.267], [7.038, 2.917, 6.101], [7.944, 9.526, 9.977], [1.665, 5.462, 7.205], [5.385, 4.262, 16.652], [1.132, 5.896, 22.395], [6.074, 7.803, 13.065], [0.899, 1.72, 17.606], [8.773, 7.637, 20.386], [6.052, 0.642, 20.581], [10.733, 0.34, 16.278], [8.817, 2.385, 22.341], [10.134, 9.05, 18.777], [1.127, 2.396, 22.4], [5.321, 8.75, 14.635], [8.72, 7.496, 18.184], [8.569, 10.295, 15.714], [2.636, 7.001, 15.382], [1.125, 9.398, 22.401], [7.525, 4.136, 21.968], [4.818, 7.644, 17.977], [4.669, 5.852, 18.773], [9.401, 8.526, 16.561], [2.744, 2.483, 18.018], [9.218, 9.134, 14.196], [8.773, 4.134, 20.383], [8.817, 9.382, 22.346], [6.052, 4.141, 20.578], [2.275, 7.647, 21.972], [0.802, 0.644, 20.584], [7.707, 2.071, 18.677], [3.523, 7.653, 20.385], [5.332, 2.309, 18.7], [3.373, 8.313, 13.941], [8.773, 0.633, 20.388], [6.052, 7.645, 20.58], [9.884, 2.375, 18.698], [3.979, 4.158, 17.962], [0.8, 7.646, 20.585], [4.937, 2.392, 20.867], [7.523, 7.637, 21.971], [3.243, 2.352, 14.794], [0.644, 3.334, 16.452], [2.273, 0.646, 21.975], [8.822, 5.881, 22.341], [10.188, 2.391, 20.87], [7.851, 3.585, 17.404], [6.376, 2.39, 22.395], [3.568, 9.398, 22.346], [2.084, 0.038, 18.009], [6.807, 7.612, 17.956], [9.558, 4.54, 17.043], [0.971, 9.054, 17.271], [1.974, 3.938, 14.923], [5.926, 2.271, 14.708], [2.851, 4.981, 16.52], [3.984, 0.752, 18.199], [3.524, 4.144, 20.382], [3.573, 5.896, 22.336], [3.57, 2.4, 22.344], [10.19, 5.89, 20.869], [2.5, 6.323, 11.556], [1.127, 8.418, 15.327], [2.605, 7.791, 17.31], [10.186, 9.393, 20.872], [7.522, 0.636, 21.972], [4.745, 7.395, 15.974], [6.38, 5.89, 22.392], [4.94, 5.893, 20.864], [8.73, 6.146, 16.288], [0.802, 4.141, 20.584], [9.877, 5.829, 18.598], [4.817, 9.504, 18.727], [2.278, 4.144, 21.97], [4.936, 9.394, 20.871], [6.375, 9.39, 22.399], [3.523, 0.65, 20.389], [9.793, 7.255, 14.736], [0.516, 3.041, 13.769], [6.687, 3.991, 15.293], [9.137, 1.256, 14.318], [4.686, 0.139, 13.773], [6.782, 9.612, 15.516], [3.76, 9.55, 12.003], [0.543, 10.231, 13.665], [0.865, 5.799, 15.087], [8.498, 6.605, 13.374], [7.893, 0.738, 17.429]]}, "notes_on_the_results": {"known_limit": "Where our DFT code holds a lanthanide's 4f shell in the core, it uses pslibrary's PAW files with an added f projector. That projector was set by agreement with VASP, so a repeat in VASP isn't wholly independent. "}, "run_times": ["melt and quench of 2 cells with the learned potential PET-MAD, 64 runs (155 atoms): 2,363 to 4,359 s each on 4 vCPUs (AMD EPYC, Intel Xeon).", "r²SCAN relaxation in our DFT code, 127 runs (155 atoms): 109 to 729 s each on 16 vCPUs (AMD EPYC, Intel Xeon).", "HSE06 single point in our DFT code, 4 runs (155 atoms): 402 to 594 s each on 16 vCPUs (AMD EPYC)."]}